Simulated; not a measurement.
{"material": "amorphous Mg₀.₆Al₀.₄O₁.₂ on monolayer MoS₂", "family": "amorphous insulators on monolayer channels", "design": {"channel": "MoS2", "host": "Mg", "guest": "Al", "share": 0.4, "nitrogen": 0}, "what": "one periodic stack of amorphous Mg₀.₆Al₀.₄O₁.₂ and monolayer MoS₂, with two interfaces", "formula": "Al26Mg39Mo12H8O82S24", "method": "A stack is periodic, with one perfect trigonal prismatic sheet of 12 formula units between the two faces of a film of the insulator. The film was melted and quenched alone by the learned potential PET-MAD, with every mass set to 25 u, and four hydrogens on each face, which extra anions balance (two H₂O in an oxide). Restraints kept it within 21 Å, the anions apart, and each hydrogen on an anion near its face. That potential, with D3's dispersion, laid the sheet on the film and set the stack's height. Then r²SCAN+rVV10 relaxed its atoms for up to about eight steps at Γ, and r²SCAN at one other k-point lined up the sheet and the film's middle by the potentials at their atoms. The insulator's edges are medians over 6 cells of the glass alone, which PET-MAD quenched and r²SCAN relaxed. They are from PBE0 with 1/ε∞ of exact exchange, in one snapshot of PET-MAD's zero-point and 300 K vibrations. The sheet is cut from the 2H crystal, as r²SCAN+rVV10 relaxes that. Its edges are the free sheet's in HSE06, each moved as spin–orbit coupling moves r²SCAN's. The code is our DFT code, but for the crystal, the spin–orbit shifts and the glass's ε∞, which are VASP's.", "check_against_measurements": {"summary": "This method failed its check, against 20 barriers for holes by photoemission on MoS₂ and WS₂ of one or more layers. A change of insulator was 1.31 eV off (root mean square), where 0.5 was allowed and predicting no change gives 1.28. The values were 1.0 eV off, and the worst, one each of TiO₂ and ZnO, 2.5 eV. Three changes of channel on silica were 0.95 eV off, against 0.57. Six conduction edges by internal photoemission were from 0.4 eV too low to 1.4 eV too high. These figures are from before hydrogen was tethered to the anions in the melt. The channel's gap, which the barrier for electrons subtracts, is unchecked, as are the density, the permittivity and the bonds.", "properties": {}}, "caveats": ["The barriers rest on the dipoles of the film's faces, which the potential and the assumed amount of hydrogen set, and the standard errors leave that out. The potential feels no long-range field, and nothing keeps a film unpolarised. So a stack's barriers are for the film's middle, between faces whose own can differ by 2 eV. An insulator that is grown on a sheet may meet it quite differently, and its screening of the sheet's gap isn't included.", "A stack has a gap if r²SCAN gives it over 0.3 eV at its one k-point. The others are averaged in, and the mean is unsound if they are the majority.", "By our own rule, a cell is partly crystallised if its cations' strongest Bragg peak is over half a perfect crystal's. Glassy ones have 0.15 to 0.4 of it, and some lie between.", "The hybrid's gaps of these glasses can miss those of real films by about 2 eV either way. Silica's is 9.9 eV against a measured 8.9 (Afanas'ev and Stesmans, 2000).", "The quick quench leaves defects in some films, such as molecules of water, or silicon with under four anions."], "this_stack": {"electron_barrier_ev": 2.651, "hole_barrier_ev": 1.659, "r2scan_gap_at_one_k_point_ev": 1.682}, "mean_of_all_stacks": {"electron_barrier_ev": 2.762, "hole_barrier_ev": 1.548, "percent_with_a_gap": 100.0}, "partly_crystallised": false, "strongest_bragg_peak_of_the_cations": 0.192, "closest_pair_across_without_hydrogen": {"atoms": "S–O", "angstrom": 2.99}, "hydrogens_on_no_anion": 0, "oxygens_with_two_or_more_hydrogens": 0, "quench_ps": 15.0, "structure_from_learned_potential": {"lattice_angstrom": [[11.0, 0.0, 0.0], [-5.5, 9.526, 0.0], [0.0, 0.0, 25.508]], "sites_fractional": [["Mo", 0.1848, 0.6711, 0.0605], ["S", 0.8495, 0.3375, 0.9987], ["S", 0.8507, 0.3386, 0.1205], ["Mo", 0.3513, 0.0053, 0.0609], ["S", 0.0183, 0.6705, 0.9987], ["S", 0.016, 0.6704, 0.121], ["Mo", 0.1853, 0.1718, 0.0597], ["S", 0.8509, 0.8372, 0.9982], ["S", 0.8497, 0.8361, 0.1198], ["Mo", 0.3497, 0.5031, 0.0607], ["S", 0.0179, 0.1718, 0.9985], ["S", 0.0181, 0.1736, 0.1189], ["Mo", 0.5179, 0.839, 0.061], ["S", 0.1854, 0.5056, 0.9991], ["S", 0.1827, 0.5033, 0.1211], ["Mo", 0.5169, 0.3379, 0.0602], ["S", 0.1855, 0.0042, 0.9997], ["S", 0.1826, 0.0044, 0.1211], ["Mo", 0.6843, 0.6699, 0.0596], ["S", 0.3517, 0.3386, 0.9992], ["S", 0.3503, 0.3371, 0.1213], ["Mo", 0.8501, 0.0039, 0.0592], ["S", 0.5171, 0.6718, 0.0009], ["S", 0.5182, 0.671, 0.1211], ["Mo", 0.6836, 0.1714, 0.06], ["S", 0.3521, 0.839, 0.0003], ["S", 0.3519, 0.8398, 0.1218], ["Mo", 0.8499, 0.5038, 0.0596], ["S", 0.5161, 0.1707, 0.9992], ["S", 0.5179, 0.1727, 0.1214], ["Mo", 0.0172, 0.8369, 0.0597], ["S", 0.683, 0.5031, 0.9988], ["S", 0.6843, 0.5047, 0.1208], ["Mo", 0.0172, 0.3393, 0.0592], ["S", 0.6822, 0.0041, 0.999], ["S", 0.6862, 0.006, 0.121], ["Mg", 0.204, 0.5514, 0.735], ["O", 0.054, 0.784, 0.8215], ["Mg", 0.5555, 0.8625, 0.476], ["Al", 0.5979, 0.4214, 0.3413], ["O", 0.7016, 0.1697, 0.3674], ["Al", 0.0396, 0.7513, 0.7526], ["O", 0.7736, 0.6735, 0.5787], ["O", 0.3757, 0.3249, 0.5893], ["Mg", 0.2097, 0.8275, 0.54], ["Al", 0.7283, 0.2957, 0.6113], ["O", 0.2496, 0.2469, 0.4768], ["Mg", 0.0099, 0.4712, 0.5161], ["O", 0.7292, 0.0075, 0.4469], ["Mg", 0.7446, 0.9321, 0.8184], ["O", 0.7869, 0.9365, 0.5498], ["O", 0.3992, 0.6946, 0.6947], ["Al", 0.9465, 0.6944, 0.4463], ["O", 0.2239, 0.0843, 0.6347], ["O", 0.9417, 0.0511, 0.8209], ["Al", 0.299, 0.0575, 0.7429], ["O", 0.1798, 0.0105, 0.8797], ["O", 0.1569, 0.4569, 0.659], ["O", 0.4386, 0.9187, 0.4338], ["Al", 0.6773, 0.9912, 0.5791], ["O", 0.0287, 0.5217, 0.327], ["Mg", 0.0042, 0.906, 0.2616], ["O", 0.6629, 0.4204, 0.7367], ["O", 0.1865, 0.6278, 0.5401], ["O", 0.7641, 0.4452, 0.3265], ["Al", 0.3561, 0.3617, 0.7614], ["O", 0.0265, 0.0137, 0.5267], ["O", 0.8357, 0.441, 0.5659], ["O", 0.03, 0.791, 0.569], ["O", 0.5434, 0.1774, 0.5973], ["O", 0.3754, 0.3677, 0.6864], ["Mg", 0.7288, 0.6549, 0.7926], ["Al", 0.9256, 0.6059, 0.3249], ["Al", 0.4872, 0.0969, 0.5349], ["O", 0.9073, 0.1675, 0.3116], ["O", 0.9882, 0.0313, 0.4153], ["Mg", 0.1757, 0.6257, 0.62], ["Al", 0.9036, 0.861, 0.5699], ["Mg", 0.8504, 0.9358, 0.4723], ["O", 0.6819, 0.8102, 0.7564], ["O", 0.3905, 0.5654, 0.5936], ["O", 0.5562, 0.0068, 0.7309], ["O", 0.6021, 0.7984, 0.2519], ["Mg", 0.7961, 0.0064, 0.268], ["Mg", 0.2242, 0.1549, 0.5552], ["O", 0.6378, 0.2153, 0.8003], ["Mg", 0.4685, 0.872, 0.243], ["Mg", 0.8691, 0.3249, 0.3321], ["O", 0.7773, 0.7845, 0.8561], ["O", 0.3105, 0.0403, 0.5257], ["O", 0.2894, 0.8033, 0.8817], ["O", 0.9405, 0.9185, 0.6384], ["O", 0.9378, 0.7119, 0.3792], ["Mg", 0.5731, 0.5098, 0.5823], ["O", 0.5908, 0.4654, 0.5091], ["O", 0.3536, 0.0007, 0.8012], ["O", 0.4369, 0.1523, 0.6986], ["O", 0.5616, 0.4715, 0.41], ["O", 0.527, 0.6775, 0.4853], ["Mg", 0.9576, 0.1562, 0.5495], ["Al", 0.5316, 0.0327, 0.7964], ["O", 0.8146, 0.8545, 0.313], ["Al", 0.1465, 0.321, 0.4496], ["Al", 0.6274, 0.3682, 0.8053], ["O", 0.4759, 0.2381, 0.3295], ["O", 0.1301, 0.0525, 0.3147], ["Al", 0.2954, 0.1568, 0.3482], ["Mg", 0.7931, 0.8108, 0.693], ["Al", 0.4983, 0.6971, 0.6393], ["O", 0.9977, 0.1477, 0.701], ["O", 0.7683, 0.5171, 0.8319], ["Mg", 0.6175, 0.1043, 0.4339], ["O", 0.9909, 0.6228, 0.6467], ["Mg", 0.852, 0.1127, 0.389], ["Al", 0.4132, 0.7708, 0.8545], ["O", 0.9145, 0.5265, 0.4641], ["Mg", 0.9636, 0.2775, 0.6585], ["Al", 0.8975, 0.6207, 0.591], ["Mg", 0.1336, 0.868, 0.6413], ["Mg", 0.4419, 0.9037, 0.6712], ["O", 0.2071, 0.3013, 0.8795], ["O", 0.2807, 0.3077, 0.3631], ["O", 0.8687, 0.7063, 0.7328], ["Al", 0.6292, 0.6043, 0.4656], ["O", 0.1671, 0.8947, 0.7185], ["O", 0.5858, 0.8779, 0.6298], ["Mg", 0.864, 0.5101, 0.7052], ["O", 0.0447, 0.3184, 0.5048], ["Mg", 0.2879, 0.1946, 0.8517], ["Mg", 0.4095, 0.5105, 0.3806], ["O", 0.6166, 0.6456, 0.6617], ["O", 0.6137, 0.4042, 0.639], ["O", 0.5739, 0.5428, 0.3071], ["Mg", 0.3304, 0.5784, 0.5139], ["O", 0.8111, 0.7334, 0.4658], ["Mg", 0.9867, 0.9224, 0.8542], ["O", 0.0303, 0.3079, 0.3968], ["Mg", 0.1226, 0.5282, 0.393], ["O", 0.2778, 0.0458, 0.4022], ["Al", 0.0717, 0.0932, 0.6528], ["O", 0.5783, 0.2198, 0.4823], ["Mg", 0.7312, 0.4106, 0.4977], ["Al", 0.6354, 0.7203, 0.3117], ["Mg", 0.449, 0.305, 0.4636], ["O", 0.2667, 0.5058, 0.438], ["Al", 0.4988, 0.6984, 0.7514], ["O", 0.0359, 0.5855, 0.7535], ["Al", 0.2249, 0.8965, 0.8508], ["O", 0.2362, 0.166, 0.7674], ["O", 0.9247, 0.992, 0.2193], ["O", 0.2258, 0.7358, 0.3786], ["O", 0.2139, 0.3952, 0.7741], ["Mg", 0.1962, 0.7413, 0.2989], ["Al", 0.4233, 0.2322, 0.6385], ["O", 0.0896, 0.5183, 0.8673], ["O", 0.4557, 0.3359, 0.8164], ["O", 0.4144, 0.6267, 0.8849], ["O", 0.6421, 0.071, 0.2478], ["O", 0.5151, 0.5431, 0.7562], ["Al", 0.2647, 0.8825, 0.4185], ["O", 0.2846, 0.7097, 0.2383], ["Mg", 0.2388, 0.475, 0.8472], ["Mg", 0.9638, 0.5638, 0.8307], ["Al", 0.573, 0.4839, 0.6947], ["Mg", 0.6341, 0.2151, 0.7197], ["Mg", 0.556, 0.1161, 0.3138], ["O", 0.5471, 0.975, 0.5344], ["Mg", 0.9695, 0.8995, 0.3618], ["O", 0.8012, 0.1742, 0.5922], ["O", 0.8052, 0.3174, 0.6749], ["O", 0.4097, 0.9191, 0.308], ["Mg", 0.4312, 0.8209, 0.3668], ["O", 0.1038, 0.2311, 0.6063], ["Al", 0.2739, 0.3935, 0.6282], ["O", 0.362, 0.6781, 0.7941], ["O", 0.2849, 0.8325, 0.6207], ["Mg", 0.1476, 0.037, 0.4613], ["O", 0.5689, 0.9289, 0.839], ["O", 0.5201, 0.7146, 0.3607], ["O", 0.1224, 0.8254, 0.4639], ["Mg", 0.0652, 0.1847, 0.7721], ["Mg", 0.0891, 0.2148, 0.3371], ["O", 0.0212, 0.7459, 0.2805], ["H", 0.6119, 0.7559, 0.2202], ["H", 0.2389, 0.6371, 0.2127], ["H", 0.9746, 0.0626, 0.1933], ["H", 0.6764, 0.1335, 0.2182], ["H", 0.1191, 0.2465, 0.8971], ["H", 0.7324, 0.7249, 0.8858], ["H", 0.1436, 0.6017, 0.8887], ["H", 0.4321, 0.6209, 0.9215]]}, "structure_after_r2scan": {"lattice_angstrom": [[11.0, 0.0, 0.0], [-5.5, 9.526, 0.0], [0.0, 0.0, 25.508]], "sites_fractional": [["Mo", 0.2474, 0.6731, 0.056], ["S", 0.9135, 0.3392, 0.9936], ["S", 0.9134, 0.3395, 0.1165], ["Mo", 0.4144, 0.0064, 0.0561], ["S", 0.0815, 0.6728, 0.994], ["S", 0.0797, 0.6726, 0.1166], ["Mo", 0.2476, 0.1724, 0.055], ["S", 0.9147, 0.8394, 0.9936], ["S", 0.9146, 0.8384, 0.116], ["Mo", 0.4128, 0.5053, 0.0555], ["S", 0.0797, 0.1716, 0.9941], ["S", 0.0808, 0.1729, 0.1159], ["Mo", 0.5813, 0.8402, 0.0561], ["S", 0.2457, 0.506, 0.9946], ["S", 0.2461, 0.5052, 0.1168], ["Mo", 0.5804, 0.34, 0.0551], ["S", 0.2495, 0.0061, 0.9944], ["S", 0.2467, 0.006, 0.1169], ["Mo", 0.7483, 0.6722, 0.0553], ["S", 0.4133, 0.3395, 0.9936], ["S", 0.4135, 0.339, 0.1164], ["Mo", 0.9134, 0.0052, 0.0552], ["S", 0.5813, 0.6733, 0.9951], ["S", 0.5812, 0.672, 0.1168], ["Mo", 0.7473, 0.173, 0.0551], ["S", 0.4151, 0.84, 0.9951], ["S", 0.4151, 0.8403, 0.1176], ["Mo", 0.9138, 0.506, 0.055], ["S", 0.5797, 0.1724, 0.994], ["S", 0.5816, 0.1744, 0.1166], ["Mo", 0.0815, 0.8396, 0.055], ["S", 0.7473, 0.5059, 0.9936], ["S", 0.7475, 0.5059, 0.1165], ["Mo", 0.0796, 0.3392, 0.0552], ["S", 0.7465, 0.0055, 0.994], ["S", 0.7481, 0.0073, 0.1166], ["Mg", 0.1885, 0.5504, 0.7355], ["O", 0.0443, 0.787, 0.8244], ["Mg", 0.5402, 0.8618, 0.479], ["Al", 0.582, 0.4171, 0.341], ["O", 0.6854, 0.1637, 0.3673], ["Al", 0.0274, 0.7534, 0.7553], ["O", 0.7566, 0.6734, 0.5793], ["O", 0.36, 0.325, 0.5909], ["Mg", 0.1939, 0.8273, 0.5412], ["Al", 0.709, 0.3005, 0.6137], ["O", 0.2315, 0.2454, 0.477], ["Mg", 0.993, 0.471, 0.5176], ["O", 0.7123, 0.0049, 0.4481], ["Mg", 0.7339, 0.9372, 0.8206], ["O", 0.7691, 0.9359, 0.5515], ["O", 0.3847, 0.6941, 0.6977], ["Al", 0.9299, 0.6915, 0.4461], ["O", 0.208, 0.0845, 0.6369], ["O", 0.9326, 0.0576, 0.8247], ["Al", 0.285, 0.0596, 0.7449], ["O", 0.1671, 0.0136, 0.8834], ["O", 0.1413, 0.4568, 0.6603], ["O", 0.4221, 0.9153, 0.4349], ["Al", 0.6612, 0.9922, 0.5814], ["O", 0.0139, 0.5176, 0.3272], ["Mg", 0.9812, 0.897, 0.2633], ["O", 0.6503, 0.4247, 0.7388], ["O", 0.1704, 0.6267, 0.5413], ["O", 0.7485, 0.44, 0.3271], ["Al", 0.342, 0.3626, 0.763], ["O", 0.0092, 0.0127, 0.5275], ["O", 0.8188, 0.442, 0.5672], ["O", 0.0143, 0.7917, 0.5703], ["O", 0.5248, 0.1769, 0.5991], ["O", 0.3606, 0.3689, 0.6881], ["Mg", 0.7147, 0.6562, 0.7944], ["Al", 0.9099, 0.6005, 0.3247], ["Al", 0.4709, 0.0965, 0.5365], ["O", 0.8919, 0.1621, 0.311], ["O", 0.9708, 0.0289, 0.4154], ["Mg", 0.159, 0.6253, 0.6211], ["Al", 0.8866, 0.861, 0.5713], ["Mg", 0.8344, 0.9336, 0.4734], ["O", 0.6677, 0.8119, 0.7597], ["O", 0.3763, 0.5664, 0.5957], ["O", 0.5403, 0.008, 0.7332], ["O", 0.5868, 0.7906, 0.2504], ["Mg", 0.7827, 0.0035, 0.2667], ["Mg", 0.2073, 0.1547, 0.5563], ["O", 0.6273, 0.2193, 0.8023], ["Mg", 0.4555, 0.8654, 0.2436], ["Mg", 0.8562, 0.3208, 0.3336], ["O", 0.7669, 0.7883, 0.8585], ["O", 0.2945, 0.0412, 0.5262], ["O", 0.2813, 0.8103, 0.8858], ["O", 0.9247, 0.9184, 0.6398], ["O", 0.9238, 0.7083, 0.3786], ["Mg", 0.5567, 0.5093, 0.5826], ["O", 0.5728, 0.4631, 0.5091], ["O", 0.341, 0.0048, 0.804], ["O", 0.4226, 0.1566, 0.7009], ["O", 0.5449, 0.4685, 0.4091], ["O", 0.5093, 0.6748, 0.4854], ["Mg", 0.9395, 0.1552, 0.5505], ["Al", 0.5194, 0.0371, 0.7985], ["O", 0.7999, 0.8492, 0.3117], ["Al", 0.1277, 0.319, 0.4509], ["Al", 0.6145, 0.371, 0.8072], ["O", 0.46, 0.2335, 0.3285], ["O", 0.1132, 0.0465, 0.3149], ["Al", 0.2798, 0.1528, 0.3481], ["Mg", 0.7791, 0.8134, 0.6951], ["Al", 0.484, 0.6977, 0.6416], ["O", 0.9803, 0.1471, 0.7022], ["O", 0.755, 0.5193, 0.8348], ["Mg", 0.601, 0.1022, 0.4345], ["O", 0.9744, 0.6239, 0.6481], ["Mg", 0.8348, 0.1072, 0.3899], ["Al", 0.4053, 0.7786, 0.8573], ["O", 0.8976, 0.524, 0.4646], ["Mg", 0.9454, 0.2767, 0.6586], ["Al", 0.8812, 0.6221, 0.5922], ["Mg", 0.1175, 0.8674, 0.6431], ["Mg", 0.426, 0.9033, 0.6732], ["O", 0.202, 0.3124, 0.8837], ["O", 0.2655, 0.3039, 0.3619], ["O", 0.8575, 0.7119, 0.7361], ["Al", 0.6117, 0.6016, 0.4654], ["O", 0.1552, 0.8956, 0.7208], ["O", 0.5705, 0.8784, 0.6323], ["Mg", 0.8501, 0.5126, 0.7068], ["O", 0.0264, 0.3173, 0.5056], ["Mg", 0.2728, 0.1974, 0.8531], ["Mg", 0.3907, 0.5049, 0.3807], ["O", 0.6027, 0.6473, 0.6647], ["O", 0.6008, 0.4051, 0.6403], ["O", 0.5631, 0.5382, 0.3042], ["Mg", 0.3137, 0.5765, 0.5147], ["O", 0.7938, 0.7304, 0.4646], ["Mg", 0.975, 0.9241, 0.856], ["O", 0.0125, 0.3041, 0.397], ["Mg", 0.1071, 0.527, 0.3936], ["O", 0.2632, 0.0442, 0.4027], ["Al", 0.0551, 0.0932, 0.6539], ["O", 0.5625, 0.2176, 0.4834], ["Mg", 0.7144, 0.4094, 0.4988], ["Al", 0.6203, 0.7137, 0.3108], ["Mg", 0.4311, 0.301, 0.4645], ["O", 0.2489, 0.5028, 0.4383], ["Al", 0.485, 0.6991, 0.754], ["O", 0.0216, 0.5863, 0.756], ["Al", 0.2142, 0.9007, 0.8538], ["O", 0.2203, 0.1664, 0.77], ["O", 0.9083, 0.9842, 0.2164], ["O", 0.2107, 0.7349, 0.3785], ["O", 0.1997, 0.3966, 0.7762], ["Mg", 0.1823, 0.7426, 0.2986], ["Al", 0.4059, 0.2311, 0.6399], ["O", 0.0819, 0.5245, 0.8704], ["O", 0.442, 0.3361, 0.818], ["O", 0.4148, 0.6378, 0.8872], ["O", 0.6273, 0.0631, 0.2455], ["O", 0.4997, 0.5436, 0.7584], ["Al", 0.2487, 0.8804, 0.4193], ["O", 0.2677, 0.7135, 0.2349], ["Mg", 0.2341, 0.4849, 0.848], ["Mg", 0.9504, 0.5637, 0.8328], ["Al", 0.5585, 0.4843, 0.6961], ["Mg", 0.6195, 0.217, 0.7214], ["Mg", 0.5419, 0.1126, 0.3136], ["O", 0.5304, 0.9747, 0.5366], ["Mg", 0.9519, 0.8953, 0.3631], ["O", 0.784, 0.1754, 0.5942], ["O", 0.7896, 0.3193, 0.6766], ["O", 0.3971, 0.9145, 0.3078], ["Mg", 0.4167, 0.8173, 0.3682], ["O", 0.0878, 0.231, 0.6074], ["Al", 0.2587, 0.3938, 0.6296], ["O", 0.3503, 0.6802, 0.7982], ["O", 0.2687, 0.8314, 0.6228], ["Mg", 0.1312, 0.0348, 0.4623], ["O", 0.5593, 0.9366, 0.8419], ["O", 0.5025, 0.708, 0.3585], ["O", 0.1052, 0.8236, 0.464], ["Mg", 0.0497, 0.1865, 0.7727], ["Mg", 0.0723, 0.2092, 0.3385], ["O", 0.0032, 0.7377, 0.2787], ["H", 0.5981, 0.7474, 0.2192], ["H", 0.2196, 0.634, 0.2123], ["H", 0.9716, 0.0625, 0.1951], ["H", 0.6611, 0.1284, 0.2166], ["H", 0.1042, 0.2537, 0.8923], ["H", 0.7209, 0.7266, 0.8876], ["H", 0.1373, 0.6138, 0.8885], ["H", 0.4384, 0.629, 0.9224]]}, "definitions": "The barrier for holes is the channel's valence edge less the insulator's, and that for electrons is the insulator's conduction edge less the channel's. By our own rule, the glass's valence edge passes over one filled level for every 20 anions, which in oxides usually puts it 0.2 to 0.7 eV under the highest, and with nitrogen can put it further. Its conduction edge passes over up to as many empty levels that are spread over fewer than ten atoms.", "run_times": ["r²SCAN and HSE06 on the channel in our DFT code, 2 runs (3 to 12 atoms): 8 to 30 s each on 16 vCPUs (AMD EPYC, Intel Xeon).", "melt, quench and vibrations of the glass with PET-MAD, 6 runs (132 atoms): 1,480 to 3,333 s each on 4 vCPUs (AMD EPYC, Intel Xeon).", "r²SCAN relaxation of the glass in our DFT code, 6 runs (132 atoms): 103 to 296 s each on 16 vCPUs (AMD EPYC).", "levels of the glass in our DFT code, once with HSE06 and twice with dielectric-dependent PBE0, 6 runs (132 atoms): 271 to 443 s each on 16 vCPUs (AMD EPYC).", "melt and quench of the film with PET-MAD, 16 runs (155 atoms): 2,309 to 3,369 s each on 4 vCPUs (AMD EPYC).", "relaxation of the sheet on the film with PET-MAD and D3, 16 runs (191 atoms): 580 to 854 s each on 4 vCPUs (AMD EPYC).", "r²SCAN+rVV10 relaxation of the stack in our DFT code, 16 runs (191 atoms): 63 to 221 s each on 16 vCPUs (AMD EPYC, Intel Xeon)."]}